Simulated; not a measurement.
{"formula": "Fr2NaAcBr6", "space_group": "Fm-3m", "property": "spin–orbit splittings at the band edges", "method": {"name": "r²SCAN with spin–orbit coupling", "program": "dft", "known_error": "In our tests on 11 semiconductors with no atom heavier than tellurium, r²SCAN's split-off energies were typically 5% under the measured ones (in Carrier and Wei, arXiv:cond-mat/0403409), while its gaps are usually too narrow, and its spin splittings have had only one test against measurement (Sakano et al., arXiv:1205.3005)."}, "notes": ["The bands, and so the gap, were made self-consistent with spin–orbit coupling, with no atom moved.", "The crystal has an inversion, which with time reversal keeps every level twofold, so no band's spins are split.", "The remaining notes are on the crystal's structure and ground state.", "Nearly all the compounds of Fr from which the hull is built are copies of like elements' compounds, so a missing competing phase is likelier than usual.", "The gap of a halide in r²SCAN+rVV10 is typically 25 to 35% too narrow, by our tests."], "structure": {"cell": {"a": 11.659}, "sites": [["Fr", "8c", 0.25, 0.25, 0.25], ["Na", "4a", 0, 0, 0], ["Ac", "4b", 0.5, 0.5, 0.5], ["Br", "24e", 0.2437, 0, 0]], "relaxed_in": "r²SCAN+rVV10", "starting_structure": "a guess, made by putting other elements into another crystal's structure, with its cell estimated from like compounds, by learned potentials and a fit to DFT's volumes"}, "values": {"r²SCAN_gap_without_the_coupling_eV": 4.84, "r²SCAN_gap_with_the_coupling_eV": 4.75, "valence_top_at": "Γ", "conduction_bottom_at": "Γ", "valence_spin_splitting_meV": 0, "valence_spin_splitting_coefficient_α_eV_Å": 0, "conduction_spin_splitting_meV": 0, "conduction_spin_splitting_coefficient_α_eV_Å": 0}, "ground_state": {"method": "r²SCAN+rVV10", "program": "dft", "energy_above_hull_meV_per_atom": 33, "magnetic_order": "none"}, "notes_on_the_results": {"notes": ["Without the coupling, the valence edge at Γ is a threefold level. With it, the second pair of levels there lies under 1 meV lower than the first, and the third 133 meV lower. The closest fit to one threefold level has a split-off energy of 133 meV. That doesn't count as a value, since without the coupling another level lies only 238 meV beyond it, and may be among those pairs.", "Without the coupling, the conduction edge isn't a threefold level that lies clear of the other bands, so it gets no split-off energy."]}, "run_times": {"this_property": ["r²SCAN single point, 2 runs (10 atoms): 5 s (3×3×3 k-mesh) and 19 s (5×5×5 k-mesh) on 4 vCPUs.", "r²SCAN single point with band energies, 2 runs (10 atoms, 3×3×3 k-mesh): 7 s (bands at 2 k-points) and 28 s (bands at 22 k-points) on 4 vCPUs.", "r²SCAN+SOC single point with band energies (10 atoms, 3×3×3 k-mesh, with a search for the band edges over many further k-points): 78 s on 16 vCPUs (Intel Xeon).", "Together these used 25 vCPU-minutes."]}}